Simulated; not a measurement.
{"formula": "Cs3Sb2Br9", "space_group": "P-3m1", "property": "the band gap in LAK, TASK, mTASK or HLE17, semilocal stand-ins for a hybrid", "method": {"name": "a meta-GGA made for gaps, starting from the crystal as relaxed in r²SCAN+rVV10", "program": "VASP 6.6.1", "settings": {"functional": "HLE17"}, "run_in": "HLE17", "in_general": "Each meta-GGA is self-consistent on the ground state's structure and magnetic order, without spin–orbit coupling. In our tests against measured gaps, mean errors for s–p semiconductors and wide-gap insulators were: TASK +0.1 and −0.5 eV, mTASK +0.4 and +0.5, LAK −0.2 and −2.4, HLE17 −0.3 and −1.7, and r²SCAN −0.6 and −2.5. All were low for oxides with empty d shells, and TASK averaged −0.7 in oxides and fluorides. VASP gives the levels, and our own scripts find the band edges. Any check in GPAW calls Libxc through a wrapper of our own for LAK and HLE17, and makes some of its PAW files afresh.", "caveats": ["HLE17's authors scaled its exchange and correlation empirically, partly to match semiconductors' measured band gaps, and this crystal may have been among those used."]}, "values": {"band_gap_in_HLE17_in_eV": 2.38, "excess_of_the_least_direct_gap_over_the_band_gap_in_HLE17_in_eV": 0}, "structure": {"cell": {"a": 7.829, "c": 9.668}, "sites": [["Cs", "1a", 0, 0, 0], ["Cs", "2d", "1/3", "2/3", 0.3305], ["Sb", "2d", "1/3", "2/3", 0.8087], ["Br", "3e", 0.5, 0, 0], ["Br", "6i", 0.1676, 0.8324, 0.6602]], "relaxed_in": "r²SCAN+rVV10", "starting_structure": "a measured one from the Crystallography Open Database"}, "notes_on_the_results": {"notes": ["Band gap in HLE17, by VASP, on the structure that r²SCAN+rVV10 gave: 2.38 eV, direct, at Γ.", "Band gap in r²SCAN+rVV10 itself, by our DFT code in the ground state: 2.01 eV, direct, at Γ."]}, "run_times": {"this_calculation": ["VASP, HLE17 ground state and band-edge search (14 atoms, 18 k-points): 4.8 min on 16 vCPUs (Intel Xeon)."]}}